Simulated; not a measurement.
{"formula": "AcH2At", "space_group": "P-3m1", "property": "electric field gradients and quadrupole couplings", "method": {"name": "r²SCAN+rVV10", "program": "dft", "known_error": "In our tests on 74 crystals, 83 quadrupole couplings of various elements lay typically 10% from the measured ones, and within 25% four times in five, though small ones can be far off."}, "notes": ["The gradients are for atoms at rest. Vzz is the tensor's principal value of largest size. A coupling is the size of eQVzz/h, for the isotope's tabulated quadrupole moment Q (Stone, IAEA, INDC(NDS)-0833, 2021). A site's number counts its element's sites in the structure's order.", "Spin–orbit coupling is left out, which can move the gradients at and beside At. In our tests it moved some heavy elements' by next to nothing, and Bi's in Bi₂Se₃ by over half.", "We haven't compared a gradient at Ac and At with measurement, so the known error doesn't cover it.", "Our tests had no ²H.", "The remaining notes are on the crystal's structure and ground state.", "Nearly all the compounds of At from which the hull is built are copies of like elements' compounds, so a missing competing phase is likelier than usual.", "Spin–orbit coupling, left out unless a result names it, is strong in At. In our r²SCAN tests it raised four astatides' formation energies by 0.2 eV per At atom, lowered KAtF₄'s by as much, and narrowed the astatides' gaps by up to 0.9 eV.", "The gap in r²SCAN+rVV10 is typically 20 to 30% too narrow, by our tests.", "With spin–orbit coupling a gap in r²SCAN+rVV10 is usually too narrow, so it needn't be nearer the real one than the gap without."], "values": {"sites": {"Ac": {"Vzz_1e21_V_per_m2": 9.99, "asymmetry": 0.0}, "H1": {"Vzz_1e21_V_per_m2": -0.34, "asymmetry": 0.0, "Vzz_axis": "along c", "isotope": "2H", "quadrupole_coupling_size_MHz": 0.024, "highest_NQR_line_MHz": 0.018}, "H2": {"Vzz_1e21_V_per_m2": 0.107, "asymmetry": 0.0, "Vzz_axis": "along c (towards a neighbouring Ac)", "isotope": "2H", "quadrupole_coupling_size_MHz": 0.0074, "highest_NQR_line_MHz": 0.0056}, "At": {"Vzz_1e21_V_per_m2": 19.8, "asymmetry": 0.0}}}, "structure": {"cell": {"a": 4.293, "c": 11.888}, "sites": [["Ac", "2d", "1/3", "2/3", 0.1499], ["H", "2c", 0, 0, 0.1328], ["H", "2d", "1/3", "2/3", 0.9372], ["At", "2d", "1/3", "2/3", 0.6474]], "relaxed_in": "r²SCAN+rVV10", "starting_structure": "a guess, made by putting other elements into another crystal's structure, with its cell estimated from like compounds, by learned potentials and a fit to DFT's volumes"}, "ground_state": {"method": "r²SCAN+rVV10", "program": "dft", "energy_above_hull_meV_per_atom": 0, "magnetic_order": "none"}, "run_times": {"this_property": ["r²SCAN+rVV10 single point with electric field gradients (8 atoms, 243 k-points): 17 s on 4 vCPUs (Intel Xeon)."]}}